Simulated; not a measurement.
{"formula": "CdZn4Te5", "space_group": "P3m1", "property": "band gap under pressure", "method": {"name": "r²SCAN+rVV10, from cells of slightly less and more volume with the shape and atoms relaxed, at 0 K", "program": "dft", "known_error": "In our tests of r²SCAN on nine mostly stiff crystals without moments, the gap's dE/d ln V was on average 1.0 eV from the measured one and its dE/dP 7 meV per GPa, though a soft crystal's error per GPa can be many times that."}, "notes": ["The slopes leave out spin–orbit coupling, which can change them.", "The remaining notes are on the crystal's structure and ground state.", "The gap in r²SCAN+rVV10 is typically 20 to 30% too narrow, by our tests.", "With spin–orbit coupling a gap in r²SCAN+rVV10 is usually too narrow, so it needn't be nearer the real one than the gap without."], "caution": "The crystal's structure or ground state is in some doubt; see the notes after the results.", "values": {"gap_slope_with_pressure_meV_per_GPa": 65.6, "gap_slope_with_log_volume_eV": -3.23, "least_direct_gap_slope_with_log_volume_eV": -3.23, "hydrostatic_bulk_modulus_GPa": 49.3}, "structure": {"cell": {"a": 4.34, "c": 35.983}, "sites": [["Cd", "1a", 0, 0, 0], ["Cd", "1a", 0, 0, 0.2073], ["Zn", "1a", 0, 0, 0.4069], ["Zn", "1a", 0, 0, 0.602], ["Zn", "1a", 0, 0, 0.7971], ["Zn", "1b", "1/3", "2/3", 0.1017], ["Zn", "1b", "1/3", "2/3", 0.3093], ["Zn", "1b", "1/3", "2/3", 0.5044], ["Zn", "1b", "1/3", "2/3", 0.6995], ["Zn", "1b", "1/3", "2/3", 0.8944], ["Te", "1a", 0, 0, 0.0779], ["Te", "1a", 0, 0, 0.2852], ["Te", "1a", 0, 0, 0.4802], ["Te", "1a", 0, 0, 0.6754], ["Te", "1a", 0, 0, 0.8705], ["Te", "1b", "1/3", "2/3", 0.1748], ["Te", "1b", "1/3", "2/3", 0.3827], ["Te", "1b", "1/3", "2/3", 0.5778], ["Te", "1b", "1/3", "2/3", 0.7729], ["Te", "1b", "1/3", "2/3", 0.9675]], "relaxed_in": "r²SCAN+rVV10", "starting_structure": "a calculated one from the Alexandria database"}, "ground_state": {"method": "r²SCAN+rVV10", "program": "dft", "energy_above_hull_meV_per_atom": 18, "band_gap_eV": 1.42, "band_gap_with_spin_orbit_eV": 1.15, "magnetic_order": "none"}, "notes_on_the_results": {"notes": ["With 2% less and more volume (steps of 0.02 in ln V), and the shape and atoms relaxed, the pressure changes by +1.03 and −0.94 GPa, which is a bulk modulus of 49.3 GPa. Each 1% of volume changes a by 0.36% and c by 0.29%.", "The r²SCAN+rVV10 gap changes by +65 meV when squeezed and by −65 meV when stretched, so dE/d ln V is −3.23 eV and dE/dP is 65.6 meV per GPa.", "The gap stays direct, so the least direct gap has nearly the same slope.", "The remaining notes are on the crystal's structure and ground state.", "The ground state's band edges weren't searched for again with spin–orbit coupling, so its gap with that may be too wide."]}, "run_times": {"this_property": ["r²SCAN+rVV10 relaxation in a fixed cell, 5 runs (20 atoms, 144 k-points): from 27 s (1 step) to 84 s (4 steps) on 16 vCPUs (AMD EPYC), summing to 4.1 min.", "r²SCAN+rVV10 single point with band energies, 3 runs (20 atoms, 27 k-points, bands at 20 k-points): 18 to 23 s each on 16 vCPUs (AMD EPYC), summing to 63 s.", "Together these used 82 vCPU-minutes."]}}